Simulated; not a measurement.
{"formula": "U4Tc7Ge6", "space_group": "Im-3m", "property": "phonon-limited electrical resistivity", "method": {"name": "An attempt at harmonic phonons and their coupling to the electrons by linear response in r²SCAN, without spin–orbit coupling, and then at the Boltzmann equation, whose result our own script scales to the converged plasma energy", "program": "dft", "known_error": "In our tests it gave 0.35 to 1.6 times the measured resistivities of 37 compounds, and typically 0.85 times, but no crystal in those tests has f electrons among its bands. None of those had U or a heavier element."}, "notes": ["The remaining notes are on the crystal's structure and ground state.", "A partly filled 5f shell has several states in r²SCAN, and a calculation can end in one that is up to 0.1 eV per atom above the lowest, with another gap and another ranking of the magnetic orders. In our tests, r²SCAN's volumes for metals with moments on uranium ran from 4% too small to 7% too large.", "DFT can miss strong correlation in the 5f bands of uranium, so the real states at the Fermi level may be quite different.", "r²SCAN can give a metal moments that are too large, or that the real one lacks, and can choose the wrong order."], "caution": "Some of these results are doubtful; see the notes after them.", "structure": {"cell": {"a": 8.32}, "sites": [["U", "8c", 0.25, 0.25, 0.25], ["Tc", "2a", 0, 0, 0], ["Tc", "12d", 0.25, 0, 0.5], ["Ge", "12e", 0.3097, 0, 0]], "relaxed_in": "r²SCAN", "starting_structure": "a calculated one from the Materials Project"}, "values": {"resistivity_300K_microohm_cm": null}, "ground_state": {"method": "r²SCAN", "program": "dft", "energy_above_hull_meV_per_atom": 0, "magnetic_order": "ferromagnetic"}, "notes_on_the_results": {"notes": ["No value is given. The ground state has moments, which a run in PBEsol didn't keep, and this calculation is of the crystal without them.", "The run for the linear response has 2.7 times as many states at the Fermi level as the ground state's, so its coupling could be that of another state. Relaxed again, its volume is 0.9% smaller. The run's numbers follow all the same. They may be far off.", "The DFT code relaxed the crystal again in r²SCAN, where its volume is 0.9% smaller. Linear response gave its harmonic phonons and their coupling to the electrons, on a mesh that stands for a supercell 14 Å wide. The electrons' smearing of 0.4 eV, with which the phonons were calculated, can hide a weak charge-density wave. For the sums over the Fermi surface, the phonons and their coupling were interpolated onto a much denser mesh.", "By the Boltzmann equation, phonons give a perfect crystal 97.0 μΩ cm at 300 K.", "Carriers, in r²SCAN: a plasma energy of 1.69 eV, 1.33 states per eV per atom at the Fermi level, and a root mean square speed of 0.12 × 10⁶ m/s. The density of states is averaged over much less than 0.1 eV, and a mean over that range differs from it.", "Scattering: λ = 0.27, and λ_tr = 0.32 with each collision counted by how much it turns the current. Half of λ_tr comes from phonons under 17.6 meV. The lifetime, by Drude's formula, is 17.6 fs.", "In μΩ cm, the resistivity is 1207 λ_tr over the square of the plasma energy in eV, times 0.95 for how fully 300 K excites the phonons, and times 0.76 for the rest: the current favours the states that scatter least, and the bands change within kT of the Fermi level. With only the temperature and the phonons' excitation changed, as in Ziman's formula, it rises by 0.364% per K at 300 K, and falls to 14.7 μΩ cm at 77 K, where that formula errs high. Half of the resistivity at 77 K comes from phonons under 14.0 meV.", "The mean free path, weighted by the current, is 3.83 nm. A square wire 8 nm wide along an edge of the cubic cell would have 137 μΩ cm, if its walls scatter every electron diffusely. Wires in other directions may differ: in our two tests on cubic metals, they gave up to 7% more in NiAl, and about twice as much in ReO₃.", "By Drude's formula, the resistivity is scaled from the plasma energy on the Fermi surface's mesh to the converged one. The mean free path isn't scaled, and its change with the mesh isn't given. With an eighth of the points on the mesh for the Fermi surface, the resistivity comes out 1% lower, and the wire's differs by under 1%. The full mesh's density of states is within 3% of the converged one. The phonons' own mesh wasn't refined.", "The Fermi level lies on a narrow peak, where the density of states is 49% above its mean over about 0.2 eV either way. The smeared phonons don't feel that peak, and scattering would wash it out, so λ may be too high. Spin fluctuations are left out, and if they are strong here they would add to the resistivity. r²SCAN treats the f electrons of U as ordinary band electrons, which is wrong where they are nearly localised. Their repulsion, which is left out, makes them heavier and scatters the carriers, so the real resistivity may be several times higher. Spin–orbit coupling is left out, which may matter with U.", "The remaining notes are on the crystal's structure and ground state.", "The ground state's moments on uranium are the spins alone, without the orbital moments that spin–orbit coupling brings. The real moments on uranium, and their order, may be quite different, and in many such metals they vanish.", "Spin–orbit coupling takes the ground state's density of states at the Fermi level from 0.50 to 0.66 per eV per atom. So large a change may come from a sharp peak, and is then unreliable.", "Spin–orbit coupling takes the ground state's largest spin moment from 1.17 to 0.79 μB."]}, "run_times": {"this_property": ["r²SCAN single point, 2 runs (17 atoms): 9 s (32 k-points) and 23 s (7×7×7 k-mesh) on 4 vCPUs (AMD EPYC).", "r²SCAN relaxation (17 atoms, 5×5×5 k-mesh, 5 steps): 32 s on 16 vCPUs (AMD EPYC).", "r²SCAN DFPT electron–phonon coupling with its ground state, Boltzmann resistivity and Eliashberg equations (17 atoms, 4×4×4 k-mesh, 2×2×2 q-mesh, 12×12×12 fine k- and q-mesh): 33 min on 60 vCPUs (Intel Xeon).", "Together these used 33 vCPU-hours."]}}